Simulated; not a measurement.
{"material": "amorphous SiO₂/largely crystalline HfO₂ with an oxide layer of 50% Tb and 50% Ti", "family": "dipole layers between amorphous silica and largely crystalline hafnia", "design": {"dopant": "Tb", "codopant": "Ti", "share": 50}, "added_cations_1e14_per_cm2": {"Tb": 3.63, "Ti": 3.63}, "method": "Learned potentials made this structure. NEP89 quenched the two films, and PET-MAD relaxed them, and then, with every mass set to 25 u, melted the middle of the stack at 5000 K, held it at 3200 K for 4.5 ps, cooled it to 1400 K in 9 ps and then to 100 K, and relaxed it. r²SCAN in our DFT code at 500 eV (PAW, Γ point, dipole correction) then relaxed it for up to 12 steps, towards 0.12 eV/Å. Atoms tagged 0 stayed where the potentials put them, and those tagged 2 moved as one body. The undoped stacks' and crystalline oxides' values were calculated beforehand in our DFT code, with the same PAW files. A threshold shift is the vacuum step of a blank, which is the same stack with a layer of HfO₂, less this stack's. The learned potential is poor for open 4f shells, so it melted Y in place of Tb, and only the DFT relaxation tells the two apart. There Tb is trivalent, with its 4f electrons held in the core, so their levels are left out of the gap.", "check_against_measurements": "This method missed its check: for six elements, differences between mean shifts were 0.32 V off, where 0.25 was allowed and predicting no change gives 0.44. That supports a large change's direction, and not its size. The other quantities are unchecked. No measured shift was compared for Tb. Measured with Ti alone, in other stacks: about +0.25 V for 1 nm of its oxide (Maeng et al., Applied Physics Letters 96, 082905, 2010).", "limits": "There is no silicon channel, gate metal or fixed charge, and the layer was put at the interface by hand. The potentials have no explicit long-range electrostatics. PET-MAD's energies favour large dipoles more than r²SCAN's do, so it probably exaggerates differences between layers. The slab's free faces can set its gap. The melt's height is fixed by an assumed volume for each oxide, which the added thickness mostly repeats.", "note": "This is one small glass. Its step scatters from glass to glass by 0.6 to 1.2 V, depending on the layer, so only the mean of many is a prediction. A state's shares are as our DFT code divides it among the atoms, and another division would give other shares.", "caution": "Some of these results are doubtful; see the notes after them.", "zero_of_the_shifts": "The blank only adds HfO₂ to HfO₂, which should shift nothing, yet its vacuum step lies 0.26 ± 0.05 V from that of the stack with no layer, for an unknown cause. So the zero of these shifts is unsure by about that much, and those from the blank were mostly more negative than the measured ones. This layer's mean shift is negative from the blank and positive from the stack with no layer, so the calculation doesn't show which way it moves a threshold.", "threshold_shift_of_all_cells_V": {"mean": -0.234, "standard_error": 0.068, "cells": 128, "mean_from_the_stack_with_no_layer": 0.031}, "r2SCAN": {"vacuum_step_hafnia_less_silica_eV": -0.722, "slab_gap_eV": 3.137, "highest_filled_state_shares": {"O": 0.94, "Si": 0.02, "Hf": 0.01, "Ti": 0.02, "Tb": 0.01}, "lowest_empty_state_shares": {"O": 0.2, "Si": 0.0, "Hf": 0.04, "Ti": 0.76, "Tb": 0.0}, "threshold_shift_V": -0.802, "largest_force_left_eV_per_angstrom": 0.096, "dopants": {"Tb": {"effective_coordination_number": 4.85, "oxygen_bond_angstrom": 2.254, "share_of_its_oxygens_on_Si": 0.53, "share_of_its_oxygens_on_Hf": 0.47}, "Ti": {"effective_coordination_number": 4.47, "oxygen_bond_angstrom": 1.897, "share_of_its_oxygens_on_Si": 0.28, "share_of_its_oxygens_on_Hf": 0.61}}, "Si_O_Si_bridges": 41, "oxygens_on_one_Si": 14, "O_O_bonds": 0}, "structure_from_the_learned_potentials": {"cell_angstrom": [10.5, 10.5, 29.0], "elements": "O Si Si O O O Si O O O O Si O Si Si O Si Si O O O Si Si O O O O O O O O O Si O O O Si Si O O O Si O O O O Si O Si O Si O O O O Si O O Si Si O O Si Si O O Si O Si O O O Hf O O Hf O O Hf O O O Hf Hf Hf O O Hf O O Hf O O Hf O O O Hf O O O O O O Hf Hf O O O O O O O O O O O Hf Hf O O O O O O Hf Hf O O Hf O O Hf Hf Hf O O O O Hf O Hf Hf Hf O O O Ti Tb Ti O O O O Tb O Tb O Ti Tb O O Ti O O O", "tags": "1101111001111010111110111011011110010100000000110000011001111100100100001221221122211221221112221111111221112112122212211121221222112222211112211111111111111111111111", "positions_angstrom": [[1.759, 2.592, 9.327], [1.74, 8.218, 9.343], [0.545, 3.571, 8.778], [9.85, 1.028, 13.075], [10.4, 4.414, 9.988], [0.379, 3.01, 12.021], [4.001, 3.549, 12.777], [4.433, 6.752, 5.191], [5.133, 9.379, 5.687], [8.546, 9.322, 10.189], [4.842, 5.554, 9.446], [0.279, 4.602, 11.591], [8.175, 2.904, 11.907], [8.955, 9.348, 6.827], [3.27, 9.057, 13.841], [5.259, 4.156, 5.247], [9.329, 7.956, 10.556], [8.295, 8.375, 15.933], [3.139, 2.571, 13.694], [4.509, 2.027, 9.463], [6.082, 0.711, 18.093], [8.358, 6.497, 8.081], [3.559, 10.094, 10.937], [5.588, 3.263, 12.381], [3.332, 3.601, 11.231], [4.256, 7.725, 7.628], [8.871, 6.719, 9.582], [1.506, 5.585, 11.71], [6.817, 6.023, 8.005], [9.78, 3.636, 17.829], [2.814, 7.482, 13.929], [4.715, 9.417, 14.341], [5.612, 0.804, 9.334], [9.848, 2.943, 7.803], [9.446, 10.3, 8.041], [3.346, 9.062, 12.163], [4.066, 5.213, 5.625], [3.087, 2.349, 10.248], [5.896, 3.523, 7.657], [5.955, 1.586, 5.732], [10.474, 4.151, 5.514], [6.244, 3.152, 6.111], [1.408, 8.662, 7.864], [2.59, 8.597, 5.624], [10.284, 9.016, 5.902], [8.441, 7.936, 7.401], [6.929, 3.95, 11.72], [9.619, 1.27, 10.367], [6.064, 0.06, 6.345], [7.864, 3.404, 5.925], [1.165, 8.214, 6.331], [2.559, 4.74, 5.177], [1.379, 4.453, 7.68], [7.23, 0.988, 9.435], [2.841, 1.016, 11.174], [1.242, 4.994, 6.129], [0.971, 6.608, 6.16], [2.61, 6.784, 9.387], [9.529, 1.985, 11.862], [8.713, 0.261, 9.475], [5.108, 10.259, 10.49], [6.829, 4.134, 10.056], [9.262, 3.897, 6.589], [3.867, 6.323, 8.418], [2.791, 9.338, 9.758], [5.434, 0.229, 7.845], [4.122, 8.143, 6.03], [0.46, 8.125, 10.301], [6.134, 4.733, 8.718], [9.126, 5.378, 7.231], [7.634, 10.082, 6.188], [3.843, 5.244, 7.224], [0.537, 2.1, 18.37], [5.674, 7.535, 22.006], [5.672, 10.258, 21.813], [7.448, 2.32, 18.134], [9.173, 7.535, 22.005], [7.425, 5.049, 23.767], [7.407, 7.38, 18.601], [9.141, 1.078, 18.213], [9.176, 10.258, 21.813], [0.422, 2.608, 23.817], [9.173, 3.756, 23.394], [9.328, 4.705, 19.693], [3.966, 1.949, 18.428], [3.922, 5.049, 23.768], [9.171, 2.284, 22.005], [2.135, 10.296, 16.522], [3.922, 7.857, 23.82], [7.423, 2.607, 23.823], [9.114, 10.209, 19.709], [0.337, 0.854, 20.178], [3.839, 5.078, 13.334], [9.174, 9.005, 23.396], [0.424, 7.857, 23.819], [0.424, 10.3, 23.77], [7.564, 8.94, 19.876], [0.335, 7.14, 18.054], [2.128, 10.051, 14.482], [0.876, 1.272, 16.354], [5.812, 5.975, 18.191], [7.389, 6.122, 20.217], [7.042, 7.33, 16.473], [0.422, 5.05, 23.768], [2.174, 3.755, 23.394], [4.023, 7.322, 18.488], [3.903, 3.496, 20.036], [0.473, 6.094, 19.948], [7.423, 10.298, 23.77], [4.312, 0.784, 20.06], [5.524, 3.199, 18.198], [9.175, 5.009, 21.81], [2.142, 0.671, 18.517], [2.174, 10.258, 21.813], [5.674, 5.009, 21.812], [5.674, 2.284, 22.007], [0.033, 8.732, 19.706], [5.674, 3.756, 23.395], [7.423, 6.42, 22.294], [8.979, 6.049, 18.214], [7.58, 3.596, 19.686], [2.38, 6.07, 18.095], [2.174, 2.283, 22.005], [7.541, 3.74, 16.722], [3.923, 2.608, 23.82], [3.923, 1.169, 22.296], [2.256, 4.647, 19.645], [7.424, 7.857, 23.822], [2.172, 5.009, 21.811], [2.173, 9.005, 23.395], [0.517, 3.515, 19.965], [0.412, 6.024, 16.351], [0.422, 6.419, 22.293], [5.674, 9.005, 23.396], [0.422, 1.169, 22.295], [2.173, 7.535, 22.003], [3.923, 10.299, 23.771], [7.377, 0.933, 20.189], [3.897, 0.666, 16.726], [1.795, 9.686, 19.792], [2.315, 3.204, 18.082], [7.422, 1.169, 22.296], [3.923, 6.42, 22.294], [5.65, 4.599, 19.746], [7.112, 5.414, 12.41], [3.416, 8.639, 19.795], [5.644, 8.684, 18.479], [9.631, 4.623, 16.121], [5.512, 9.578, 16.3], [5.915, 10.232, 19.706], [8.152, 5.368, 15.036], [0.039, 3.622, 15.082], [3.891, 7.791, 16.533], [8.918, 7.738, 14.62], [3.262, 6.522, 11.929], [1.57, 8.751, 17.693], [1.066, 1.887, 14.114], [9.727, 5.186, 12.665], [6.647, 5.341, 16.259], [3.041, 6.013, 15.53], [4.017, 6.011, 20.143], [9.148, 8.39, 17.395], [8.519, 6.326, 13.304], [5.058, 5.139, 15.67], [8.94, 7.612, 12.039], [7.566, 9.787, 15.833]]}, "structure_after_r2SCAN": {"cell_angstrom": [10.5, 10.5, 29.0], "elements": "O Si Si O O O Si O O O O Si O Si Si O Si Si O O O Si Si O O O O O O O O O Si O O O Si Si O O O Si O O O O Si O Si O Si O O O O Si O O Si Si O O Si Si O O Si O Si O O O Hf O O Hf O O Hf O O O Hf Hf Hf O O Hf O O Hf O O Hf O O O Hf O O O O O O Hf Hf O O O O O O O O O O O Hf Hf O O O O O O Hf Hf O O Hf O O Hf Hf Hf O O O O Hf O Hf Hf Hf O O O Ti Tb Ti O O O O Tb O Tb O Ti Tb O O Ti O O O", "tags": "1101111001111010111110111011011110010100000000110000011001111100100100001221221122211221221112221111111221112112122212211121221222112222211112211111111111111111111111", "positions_angstrom": [[1.795, 2.602, 9.338], [1.738, 8.183, 9.341], [0.545, 3.571, 8.778], [10.042, 0.824, 12.951], [10.412, 4.383, 10.0], [0.578, 2.853, 11.927], [4.236, 3.254, 12.755], [4.433, 6.752, 5.191], [5.133, 9.379, 5.687], [8.573, 9.282, 10.227], [4.842, 5.556, 9.464], [0.475, 4.447, 11.55], [8.374, 2.808, 11.836], [8.955, 9.348, 6.827], [3.676, 8.704, 13.701], [5.259, 4.156, 5.247], [9.347, 7.903, 10.584], [8.85, 7.938, 15.941], [3.432, 2.219, 13.642], [4.523, 1.965, 9.441], [6.703, 0.086, 17.978], [8.358, 6.497, 8.081], [3.644, 9.974, 10.898], [5.802, 3.031, 12.299], [3.485, 3.447, 11.259], [4.256, 7.725, 7.628], [8.872, 6.7, 9.58], [1.722, 5.402, 11.602], [6.817, 6.023, 8.005], [10.304, 3.018, 17.704], [3.215, 7.144, 13.808], [5.131, 9.005, 14.214], [5.656, 0.778, 9.329], [9.848, 2.943, 7.803], [9.446, 10.3, 8.041], [3.608, 8.837, 12.045], [4.066, 5.213, 5.625], [3.109, 2.248, 10.242], [5.896, 3.523, 7.657], [5.955, 1.586, 5.732], [10.474, 4.151, 5.514], [6.244, 3.152, 6.111], [1.408, 8.662, 7.864], [2.59, 8.597, 5.624], [10.284, 9.016, 5.902], [8.441, 7.936, 7.401], [7.105, 3.819, 11.68], [9.728, 1.198, 10.297], [6.064, 0.06, 6.345], [7.864, 3.404, 5.925], [1.165, 8.214, 6.331], [2.559, 4.74, 5.177], [1.379, 4.453, 7.68], [7.273, 0.957, 9.434], [2.879, 0.886, 11.154], [1.242, 4.994, 6.129], [0.971, 6.608, 6.16], [2.592, 6.742, 9.347], [9.711, 1.865, 11.81], [8.746, 0.21, 9.485], [5.182, 10.203, 10.455], [6.864, 4.121, 10.039], [9.262, 3.897, 6.589], [3.867, 6.323, 8.418], [2.82, 9.282, 9.73], [5.434, 0.229, 7.845], [4.122, 8.143, 6.03], [0.47, 8.079, 10.309], [6.134, 4.733, 8.718], [9.126, 5.378, 7.231], [7.634, 10.082, 6.188], [3.843, 5.244, 7.224], [1.114, 1.504, 18.258], [6.33, 6.814, 21.864], [6.328, 9.538, 21.67], [8.088, 1.723, 17.942], [9.829, 6.814, 21.862], [8.081, 4.328, 23.625], [8.015, 6.772, 18.512], [9.754, 0.456, 18.079], [9.832, 9.537, 21.671], [1.078, 1.887, 23.675], [9.829, 3.035, 23.252], [9.928, 4.084, 19.545], [4.573, 1.333, 18.326], [4.578, 4.328, 23.625], [9.827, 1.563, 21.862], [2.68, 9.813, 16.385], [4.578, 7.136, 23.677], [8.079, 1.886, 23.68], [9.747, 9.519, 19.53], [0.941, 0.19, 20.032], [4.072, 4.765, 13.335], [9.83, 8.284, 23.254], [1.08, 7.136, 23.677], [1.08, 9.579, 23.628], [8.188, 8.277, 19.809], [0.971, 6.546, 17.959], [2.538, 9.689, 14.346], [1.419, 0.796, 16.246], [6.446, 5.347, 18.063], [8.047, 5.431, 20.066], [7.584, 6.873, 16.397], [1.078, 4.329, 23.625], [2.83, 3.034, 23.252], [4.669, 6.664, 18.343], [4.529, 2.827, 19.905], [1.102, 5.432, 19.811], [8.079, 9.577, 23.627], [4.906, 0.088, 19.922], [6.15, 2.562, 18.049], [9.831, 4.288, 21.668], [2.738, 0.096, 18.378], [2.83, 9.537, 21.67], [6.33, 4.288, 21.669], [6.33, 1.563, 21.865], [0.71, 8.063, 19.609], [6.33, 3.035, 23.252], [8.079, 5.699, 22.152], [9.609, 5.47, 18.059], [8.205, 2.925, 19.53], [2.961, 5.499, 17.958], [2.83, 1.563, 21.862], [8.109, 3.238, 16.586], [4.579, 1.887, 23.678], [4.579, 0.448, 22.153], [2.874, 4.013, 19.499], [8.08, 7.136, 23.679], [2.828, 4.288, 21.669], [2.83, 8.284, 23.253], [1.123, 2.886, 19.828], [0.985, 5.468, 16.218], [1.078, 5.698, 22.151], [6.33, 8.285, 23.254], [1.078, 0.448, 22.152], [2.829, 6.815, 21.861], [4.579, 9.578, 23.628], [8.044, 0.256, 20.054], [4.475, 0.121, 16.594], [2.424, 9.08, 19.642], [2.925, 2.609, 17.96], [8.078, 0.449, 22.154], [4.579, 5.699, 22.151], [6.28, 3.923, 19.605], [7.3, 5.232, 12.452], [3.942, 7.919, 19.611], [6.24, 8.06, 18.424], [10.066, 4.139, 16.035], [6.043, 9.016, 16.182], [6.562, 9.604, 19.58], [8.59, 4.956, 14.957], [0.369, 3.114, 14.945], [4.463, 7.274, 16.437], [9.528, 7.32, 14.64], [3.573, 6.17, 11.801], [2.05, 8.226, 17.457], [1.385, 1.39, 14.006], [9.984, 5.038, 12.655], [7.115, 4.813, 16.151], [3.435, 5.594, 15.408], [4.659, 5.329, 19.985], [9.664, 7.903, 17.426], [8.783, 6.122, 13.313], [5.511, 4.661, 15.578], [8.982, 7.487, 12.062], [8.134, 9.344, 15.78]]}, "notes_on_the_results": {"known_limit": "Where our DFT code holds a lanthanide's 4f shell in the core, it uses pslibrary's PAW files with an added f projector. That projector was set by agreement with VASP, so a repeat in VASP isn't wholly independent. "}, "run_times": ["melt and quench of 2 cells with the learned potential PET-MAD, 64 runs (166 atoms): 2,041 to 7,983 s each on 4 vCPUs (AMD EPYC, Intel Xeon).", "r²SCAN relaxation in our DFT code, 128 runs (166 atoms): 125 to 1,268 s each on 16 vCPUs (AMD EPYC, Intel Xeon).", "HSE06 single point in our DFT code, 4 runs (166 atoms): 578 to 921 s each on 16 vCPUs (AMD EPYC, Intel Xeon)."]}